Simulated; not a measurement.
{"film": "Cu", "face": "Cu(111)", "precursor": "Cu(P(CH3)3)Cp", "co_reactants": ["CH3CH2OH"], "abbreviations": {"CpH": "cyclopentadiene, C5H6", "Cp": "cyclopentadienyl, C5H5"}, "about": "A calculated cycle of thermal atomic layer deposition (ALD), in growth on one face of the film itself, so it says nothing of nucleation on another material. Its values are calculated, and use a measurement only where they say so. The precursor and the process may never have been tried, and volatility wasn't calculated. * marks an adsorbed species, (g) a gas and (s) a solid. Formulas show which atoms are joined, and no multiple bonds.", "caveat": "In rev-vdW-DF2's tests of this slab with Cl, CO and an adatom, a finer k-mesh than the energies' moved an energy of adsorption by up to 0.02 eV (1.4%), a wider cell (where the site was the same) by 0.03 eV (2.2%), and more held layers by 0.04 eV (3.0%), where the percentages are of those energies' mean size.", "series": ["Thermal ALD on Cu(111) with CH3CH2OH, in which the metal's precursor changes", "Thermal ALD on Cu(111) from Cu(P(CH3)3)Cp, in which the co-reactant changes", "Thermal ALD from Cu(P(CH3)3)Cp and CH3CH2OH, in which the film or its face changes"], "conditions": "Cu(P(CH3)3)Cp at 10 Pa for 2 s, then CH3CH2OH at 100 Pa for 10 s, each followed by 5 s in vacuum.", "method": {"slab": "The slab was cut from the crystal at rev-vdW-DF2's lattice (a = 3.608 Å), and is 6.2 Å thick, with its lowest 50% of atoms held.", "dft": "Plane-wave PAW DFT in our DFT code. Each adsorbed fragment and each step was calculated alone on a slab about 11 to 14 Å wide. Learned potentials proposed poses and paths, and rev-vdW-DF2 gave the structures and the adsorbates' harmonic vibrations. r²SCAN+rVV10, optB88-vdW and RPBE are single points on those. optB88-vdW is close kin to rev-vdW-DF2, so their agreement shows little. RPBE has no dispersion, and can leave a molecule unbound on those structures, which acts as a false barrier to its landing, so its kinetics means little for bulky precursors.", "network": "The steps were listed by rule: the loss of each ligand, the scissions of small fragments, chosen transfers of H and of ligands, and the ways to volatile products. A step outside that list may be faster. A metal complex or silane that any of our cycles doses is taken only in the pose in which it lands, even where a step makes it on the face. Some have a form that is lower by 0.2 to about 2 eV, so such a step can be far too slow. A larger ligand breaks down only by the one or two routes that a rough search with the learned potential PET-MAD found easiest, and takes H in one order. That choice matters: for one Ru precursor, adding other cycles' carbon fragments cut the growth 7 to 600 times, and the precursor's own deposition thousands of times.", "rates": "Harmonic transition-state theory, on the adsorbates' own modes less a saddle's lowest, with those under 50 cm⁻¹ raised to that, and ideal gases with their full entropy. There's no tunnelling, and equivalent paths count once. Diffusion and a molecule's landing in its adsorbed state are assumed to have no barrier. An atom joins or leaves a solid, with no barrier, as a bare adatom. On a flat face a lone one usually lies well above the solid, so the last ligand may leave more easily at a real step or island. A metal atom can also do so with one of the face's O, as at a kink, and in a further run with one halogen. Either can give etching, which may or may not be real. Where DFT's layers of a compound film's own elements, or of Al or Zn, gather into islands, atoms also pass straight between those and the solids, which can speed etching as well as growth, though a step's values are a lone adatom's. Other atoms first have to leave theirs.", "simulation": "Our own mean-field rate equations, with 15 sites a nm² and nothing fitted to measurements, ran from the clean face for up to 100 cycles. Residues can go on building up for thousands, so even a growth that isn't marked as still changing may later fall, or stop. By-products never return, one with a metal, Si or B but no C or H leaves no faster than its vapour pressure in that functional allows (where it isn't also a reactant, and the calculated solids and 100 Pa of O2 can make it up; RPBE's is often many powers of ten above the others', and can give false etching), and the face keeps its structure. In a cycle, residues stay on top and block the face, and a solid that their chemical potentials favour is only noted. The precursor was also run by itself, on the steps that all its cycles on this face share, and once more with its metal's carbides, nitrides, oxides and phosphides free to grow and one atomic layer of the film within reach. Any carbon of its own can also become graphite, with no barrier, in a third such run, and in no other. In those three its own O, and its N except on a nitride, are crowded as its other fragments are. No other solid has a surface of its own, so the model can miss the growth of an oxide that ends a real window. The cycles ended sooner only where they repeated exactly, or were very slow to integrate. Any others are marked as still changing if their deposit varied by over 5% plus 0.005 atoms a nm² in the last 30, unless they swing. A swing's mean can depend on the time steps. Bare foreign adatoms that are under 1e-20 a site name no solid, unless the face also holds islands of them, or bare carbon chains.", "crowding": "A fragment's binding weakens as in DFT's layers of it, or of one with the same two or more atoms other than H, and steeply beyond the densest, which a small cell can make too sharp for a large ligand. Any other, and NH3, is raised by the layer's spreading pressure times its van der Waals footprint, and if it's volatile by at most its binding. Any attraction in DFT's layers is left out, unless single atoms gather into islands. A gas with a calculated vapour pressure counts as volatile above 1e-4 Pa, a sharp switch that can itself start or stop the growth. Only this cycle's own layers lend their curves, so another cycle on this face may crowd the same fragment differently. A molecule that may lie on top of the layer takes almost no room, so one that evaporates slowly can pile up past a layer. A metal complex's saddle is raised as its reactants are, and any other by the mean of its two sides. There are no hydrogen bonds between unlike species, so NH3 and H2O are hindered too much. In 5678 of our rev-vdW-DF2 calculations of a fragment or a saddle in a layer of another, made after this rule was chosen, the mean rise was 0.52 eV, and 0.80 eV by this rule, whose mean error was 0.50 eV (77% of the rises' mean size). 40% of those layers were of O, CO, Cl or F, and 75% on pure metals. A full layer can jam, since a step's products need their whole size in it, which can give a false lack of growth. Growth can be very sensitive to those sizes: making one residue 7% smaller cut one cycle's a hundredfold, and giving fragments that differ only in H their own sizes, in place of one, moved some onsets by over 200 K, in several functionals alike. The model also assumes that H crowds only H, that bare metal atoms crowd only each other, that a co-reactant's own O, N, halogen, Si, B, Al or Zn species crowd only each other (but for O beside a halide or oxide precursor), and that all the rest crowd each other. In DFT's layers those groups do crowd each other. The assumption stands in for a real layer's defects and for reactions on top of it, so the groups' amounts can add up to more than a real face holds. One further run has a single group. Where a layer was calculated in two cells, and its lone fragment binds more strongly in the wider one than in the narrower, that gain is left out, as is any smaller repulsion."}, "checks_against_measurements": ["This model missed our pass mark against published processes (70% of each outcome right, and temperatures within 50 K, better than guessing their median and 75% in order). So did an earlier version, whose cases guided its changes. It ran at its own doses, on flat faces, and is fitted to no case, but wasn't built blind to any. Growth counted, self-limited or not, at any temperature that the paper tried, unless one foreign solid stayed favoured. The figures are rev-vdW-DF2's. Its new cases are too few for a pass. Of 6 processes that grew the metal, it grew it in 3, but all of those are just old cases with one more dose. In 6 that grew an oxide or a nitride, it grew no metal, but nothing else either. For 7 precursors, its temperatures of decomposition were a mean 219 K from the published ones (42% of the absolute temperature; +162 K with its sign), or 120 K (23%; +40 K) if their carbon can become graphite, against 85 K for guessing their median. Many of the published ones are only upper bounds, and one is disputed. On the old cases, which are no test of the changes, it grew the metal in 19 of the 24 that did (RPBE in 4, and rev-vdW-DF2 in 2 if every adsorbate crowds every other), and wrongly in 3 of the 11 that didn't. It was off by 78 K (16%; +58 K) in 18 lowest reported temperatures of growth, against 47 K for guessing, and by 267 K (50%; +255 K) in 8 of decomposition, or 126 K (24%; +37 K) with graphite, against 86 K. Temperatures outside 50 to 650 °C count as those ends, and without graphite 9 of the 15 precursors didn't decompose below 650 °C. Most of the processes that grew the metal burn the ligands of Ru, Rh or Ir, and none confirms the model's growth from a chloride, or of a silicide or an aluminide.", "The model also missed our pass mark on published processes for Co, Cu, Ni, Pt, W and four nitrides, with no silicide or aluminide among them. They were listed beforehand, but the model was then changed after runs on closely related cycles, and a few weren't calculated. In rev-vdW-DF2 it grew the metal in 13 of 15 that did (7 if every adsorbate crowds every other, and 4 in RPBE), though two of those were only a Cu precursor's own decomposition. The count stayed at 13 until more of nitrogen's steps were added, which made it 14, but that came after these results had been seen, so the gain is no test. It grew the metal in just 2 of 12 more that had been set aside as poorer tests. It grew a conducting nitride in 2 of 10 that did, and only from 450 °C. Of 28 that gave an oxide, another nitride or nothing, it wrongly grew the conductor in 11 (4 with that crowding), and nothing in 14. With O₂ or O₃ as the only co-reactant, all 12 processes of Co, Cu, Ni and W really gave oxides, but it gave the metal in 7. It was off by a mean 122 K (23% of the absolute temperature; +89 K with its sign) in 11 lowest reported temperatures of growth, most of all on the nitrides, against 79 K for guessing their median. In 11 temperatures of decomposition, many only bounds and none on Cu or Ni, it was off by 264 K (51%; +264 K), or 135 K (26%; +84 K) with graphite, against 66 K. Those figures count as 650 °C the 2 that didn't grow below that, and the 7 that didn't decompose (1 with graphite).", "Against the tabulated enthalpies of 26 whole reactions of 12 precursors (halides, carbonyls and RuO₄), for each molecule of precursor, the mean absolute error was 1.57 eV (47% of the mean size) in rev-vdW-DF2, 1.59 (47%) in r²SCAN+rVV10, 1.94 (57%) in optB88-vdW and 1.76 (52%) in RPBE. Every one was too far uphill in every method, so the methods' spread doesn't show this error. VASP repeated three of them in all but RPBE, and was a further 0.05 to 0.36 eV uphill (2% to 13% of the error). In rev-vdW-DF2, 93 differences between them of over 0.3 eV (5.1 on average) were 15% off, and 95% had the right sign. So rev-vdW-DF2 missed our pass mark (0.5 eV and 15%). For 3 that burn two precursors' ligands, the mean absolute error was 5.53 eV (8.9% of the mean size) in rev-vdW-DF2, 4.46 (7.1%) in r²SCAN+rVV10, 5.67 (9.1%) in optB88-vdW and 4.88 (7.8%) in RPBE. So rev-vdW-DF2 missed our pass mark (the same).", "Against 15 barriers of small molecules on Ru, Rh, Ir and NiAl, derived from measurements (three are those of functionals that match molecular beams, one of them RPBE), the mean absolute error was 0.41 eV (46% of the mean size) in rev-vdW-DF2, 0.50 (55%) in r²SCAN+rVV10, 0.35 (39%) in optB88-vdW and 0.16 (18%) in RPBE. On average rev-vdW-DF2 put the 7 from the gas 0.56 eV (77%) too low, the 5 splittings on the surface 0.29 eV (31%) too low and the 3 recombinations 0.28 eV (22%) too high. In rev-vdW-DF2, 29 differences between them of over 0.2 eV (0.87 on average) were 58% off, and 86% had the right sign. So rev-vdW-DF2 missed our pass mark (0.2 eV and 25%, with differences under 50% off and 85% right in sign). RPBE met it. Trends between faces are barely tested. No measured case had a halogen, a precursor or a large ligand, or was on Mo or a silicide.", "Against 9 binding energies of H, O and small molecules on Ru, Rh and Ir, derived from measurements, the mean absolute error was 0.33 eV (29% of the mean size) in rev-vdW-DF2, 0.49 (43%) in r²SCAN+rVV10, 0.33 (29%) in optB88-vdW and 0.29 (25%) in RPBE. In rev-vdW-DF2, all of them were too strong. RPBE's error is mostly that of NH₃ and two alkanes, which it binds too weakly or not at all. In rev-vdW-DF2, 7 differences between them of over 0.2 eV (0.61 on average) were 25% off, and 100% had the right sign. So rev-vdW-DF2 missed our pass mark (0.2 eV and 25%, with differences under 50% off and 85% right in sign). Trends between faces are barely tested. No measured case had a halogen, a precursor or a large ligand, or was on Mo or a compound."], "this_network": {"fragments": 75, "steps": {"with a saddle": 106, "with no saddle on their lowest proposed path": 1, "with an estimated top": 3}, "layers": 14}, "how_steps_are_given": "Each functional's list is the reaction energy and the barrier (electronic, in eV), and log10 of the rate constant per second at 200, 300 and 400 °C. All are for the bare face, and count from reactants that lie apart, so crowding changes them. A rate is the constant times each reactant's coverage, and a landing's is for one site at its dose's pressure. The bonds and the prefactor are rev-vdW-DF2's, and the prefactor goes with the electronic barrier at 300 °C. The lists of fastest steps rank only scissions, chosen transfers and desorption, and not additions or most other reverse steps, which may be faster.", "cycle": {"simulation": "rev-vdW-DF2's at 500 °C", "outcome": "self-limited growth", "its last cycle's balance for each Cu atom, to two figures, without traces but with side reactions, which an endless supply of gas can make huge": "Cu(P(CH3)3)Cp(g) + 0.61 CH3CH2OH(g) → Cu(s) + 0.81 CpH(g) + P(CH3)3(g) + 0.61 CH3CHO(g) + 0.47 C2H2(g) + 0.2 H2(g)", "route": "One closed route along that cycle's net flows, for one unit of Cu. Others run beside it, so its net reaction needn't be the balance.", "net": {"reaction": "Cu(P(CH3)3)Cp(g) + 1/2 CH3CH2OH(g) → Cu(s) + CpH(g) + P(CH3)3(g) + 1/2 CH3CHO(g)", "agreement": "The functionals agree on the sign at 300 °C, where they differ by up to 0.18 eV, or 22% of its mean size.", "by_other_methods": {"about": "Enthalpy at 298 K, partly from measurement. The gases and the solid's free atoms are in each method, in Gaussians, with rev-vdW-DF2's vibrations. The atoms condense by their elements' measured enthalpies of sublimation (CRC Handbook, 2000), and a compound forms from its elements in rev-vdW-DF2. It has no spin–orbit coupling, whose lowering of a heavy atom would put deposition further downhill. No rate or simulation uses it. Against the tabulated enthalpies of 12 reductions of gaseous halides and oxides by H₂, the mean absolute error was 0.46 eV (20% of the mean size) in ωB97M-V, 0.55 (23%) in ωB97M(2) and 0.35 (15%) in CCSD(T). So ωB97M-V missed our pass mark (0.5 eV and 15%). On the 26 reactions by which the slabs' methods were checked, the mean absolute error was 0.72 eV (21% of the mean size) in ωB97M-V, 0.85 (25%) in ωB97M(2) and 0.32 (9.4%) in CCSD(T). On the 3 that burn ligands, the mean absolute error was 1.68 eV (2.7% of the mean size) in ωB97M-V, 1.68 (2.7%) in ωB97M(2) and 0.32 (2.1%) in CCSD(T) (on the 1 that gave a value). No scored case had Rh or Ir.", "enthalpy_at_25_°C_eV": {"CCSD(T)": 0.63, "ωB97M-V": 0.13, "ωB97M(2)": 0.66}}}, "doses": [{"dose": "Cu(P(CH3)3)Cp", "sum": "Cu(P(CH3)3)Cp(g) → Cu(s) + 1/2 CpH(g) + P(CH3)3(g) + 1/2 cyclo[CCHCHCHCH]*", "steps": [{"step": "Cu(P(CH3)3)Cp(g) → Cu(P(CH3)3)(Cp)*", "rev-vdW-DF2": [-1.71, 0.0, 3.8, 3.7, 3.7], "r²SCAN+rVV10": [-2.17, 0.0, 3.8, 3.7, 3.7], "optB88-vdW": [-1.86, 0.0, 3.8, 3.7, 3.7], "RPBE": [0.12, 0.12, -2.1, -1.7, -1.4]}, {"step": "Cu(P(CH3)3)(Cp)* → Cu(P(CH3)3)* + (Cp)*", "note": "Its lowest proposed path had no saddle. Any further barrier is the height of a pose on that path over the lowest one.", "rev-vdW-DF2": [-0.26, 0.03, 11.6, 11.7, 11.7], "r²SCAN+rVV10": [-0.29, 0.0, 12.2, 12.2, 12.1], "optB88-vdW": [-0.21, 0.09, 11.0, 11.2, 11.3], "RPBE": [-0.36, 0.08, 11.2, 11.3, 11.4], "log10_prefactor": 12.0}, {"step": "Cu(P(CH3)3)* → Cu* + P(CH3)3*", "rev-vdW-DF2": [0.17, 0.7, 5.1, 6.4, 7.3], "r²SCAN+rVV10": [0.14, 0.63, 5.8, 6.9, 7.7], "optB88-vdW": [0.17, 0.71, 5.0, 6.3, 7.2], "RPBE": [0.54, 1.05, 1.4, 3.3, 4.6], "bonds_at_the_saddle": "Cu–P 2.43 Å", "log10_prefactor": 12.5}, {"step": "(Cp)* → cyclo[CCHCHCHCH]* + H*", "times": "1/2", "rev-vdW-DF2": [1.16, 1.86, -5.2, -2.1, 0.2], "r²SCAN+rVV10": [1.08, 1.89, -5.5, -2.3, 0.0], "optB88-vdW": [1.2, 1.93, -5.9, -2.6, -0.3], "RPBE": [1.2, 1.89, -5.5, -2.3, 0.0], "bonds_at_the_saddle": "C–H 1.81 Å", "log10_prefactor": 14.3}, {"step": "(Cp)* + H* → CpH*", "times": "1/2", "rev-vdW-DF2": [0.39, 1.02, 2.5, 4.4, 5.7], "r²SCAN+rVV10": [0.57, 1.14, 1.2, 3.3, 4.8], "optB88-vdW": [0.33, 1.05, 2.2, 4.1, 5.5], "RPBE": [0.25, 1.02, 2.5, 4.4, 5.7], "bonds_at_the_saddle": "C–H 1.50 Å", "log10_prefactor": 13.3}, {"step": "CpH* → CpH(g)", "times": "1/2", "rev-vdW-DF2": [0.61, 0.61, 10.7, 11.7, 12.4], "r²SCAN+rVV10": [0.98, 0.98, 6.8, 8.4, 9.6], "optB88-vdW": [0.6, 0.6, 10.9, 11.8, 12.5], "RPBE": [-0.63, 0.0, 13.0, 13.1, 13.1], "log10_prefactor": 17.1}, {"step": "P(CH3)3* → P(CH3)3(g)", "rev-vdW-DF2": [1.46, 1.46, 1.7, 4.2, 6.0], "r²SCAN+rVV10": [1.77, 1.77, -1.5, 1.5, 3.7], "optB88-vdW": [1.51, 1.51, 1.2, 3.8, 5.6], "RPBE": [0.48, 0.48, 12.2, 12.8, 13.1], "log10_prefactor": 17.1}, {"step": "Cu* → Cu(s)"}]}, {"dose": "CH3CH2OH", "sum": "1/2 cyclo[CCHCHCHCH]* + 1/2 CH3CH2OH(g) → 1/2 CpH(g) + 1/2 CH3CHO(g)", "steps": [{"step": "CH3CH2OH(g) → CH3CH2OH*", "times": "1/2", "rev-vdW-DF2": [-0.48, 0.0, 5.1, 5.0, 5.0], "r²SCAN+rVV10": [-0.66, 0.0, 5.1, 5.0, 5.0], "optB88-vdW": [-0.55, 0.0, 5.1, 5.0, 5.0], "RPBE": [0.17, 0.17, -0.2, 0.3, 0.7]}, {"step": "CH3CH2OH* → CH3CH2O* + H*", "times": "1/2", "rev-vdW-DF2": [-0.09, 1.12, 2.8, 4.6, 5.8], "r²SCAN+rVV10": [-0.35, 1.07, 3.4, 5.0, 6.2], "optB88-vdW": [-0.07, 1.16, 2.3, 4.2, 5.5], "RPBE": [0.19, 1.31, 0.8, 2.9, 4.4], "bonds_at_the_saddle": "O–H 1.41 Å", "log10_prefactor": 14.4}, {"step": "CH3CH2O* → CH3CHO* + H*", "times": "1/2", "rev-vdW-DF2": [0.69, 1.17, 2.8, 4.7, 6.1], "r²SCAN+rVV10": [0.79, 1.22, 2.3, 4.3, 5.7], "optB88-vdW": [0.74, 1.22, 2.3, 4.3, 5.7], "RPBE": [0.38, 1.18, 2.8, 4.7, 6.1], "bonds_at_the_saddle": "C–H 1.73 Å", "log10_prefactor": 15.1}, {"step": "cyclo[CCHCHCHCH]* + H* → (Cp)*", "times": "1/2", "rev-vdW-DF2": [-1.16, 0.7, 6.1, 7.4, 8.4], "r²SCAN+rVV10": [-1.08, 0.81, 5.0, 6.5, 7.6], "optB88-vdW": [-1.2, 0.72, 5.9, 7.3, 8.2], "RPBE": [-1.2, 0.69, 6.2, 7.5, 8.4], "bonds_at_the_saddle": "C–H 1.81 Å", "log10_prefactor": 13.6}, {"step": "(Cp)* + H* → CpH*", "times": "1/2", "values": "as above"}, {"step": "CpH* → CpH(g)", "times": "1/2", "values": "as above"}, {"step": "CH3CHO* → CH3CHO(g)", "times": "1/2", "rev-vdW-DF2": [0.36, 0.36, 12.5, 13.0, 13.1], "r²SCAN+rVV10": [0.53, 0.53, 10.7, 11.5, 12.0], "optB88-vdW": [0.41, 0.41, 12.0, 12.5, 12.9], "RPBE": [-0.14, 0.0, 13.0, 13.1, 13.1], "log10_prefactor": 16.1}]}]}, "competing_reactions": {"fastest_steps_of_each_reactant_and_ligand": {"Cu(P(CH3)3)(Cp)*": [{"step": "Cu(P(CH3)3)(Cp)* → Cu(P(CH3)3)* + (Cp)*", "values": "as above"}, {"step": "Cu(P(CH3)3)(Cp)* → Cu(Cp)* + P(CH3)3*", "rev-vdW-DF2": [-0.28, 0.41, 7.3, 8.1, 8.7], "r²SCAN+rVV10": [-0.3, 0.43, 7.0, 7.9, 8.4], "optB88-vdW": [-0.25, 0.4, 7.4, 8.2, 8.7], "RPBE": [-0.58, 0.52, 6.2, 7.1, 7.8], "bonds_at_the_saddle": "Cu–P 2.50 Å", "log10_prefactor": 11.7}, {"step": "Cu(P(CH3)3)(Cp)* + H* → Cu(P(CH3)3)* + CpH*", "note": "Its top isn't a converged saddle, but is held where a learned potential's was.", "rev-vdW-DF2": [0.13, 0.69, 6.2, 7.5, 8.4], "r²SCAN+rVV10": [0.29, 0.81, 4.9, 6.4, 7.5], "optB88-vdW": [0.13, 0.73, 5.8, 7.2, 8.1], "RPBE": [-0.1, 0.68, 6.4, 7.6, 8.5], "log10_prefactor": 13.6}, {"step": "Cu(P(CH3)3)(Cp)* → Cu(P(CH3)3)Cp(g)", "rev-vdW-DF2": [1.71, 1.71, -0.7, 2.4, 4.6], "r²SCAN+rVV10": [2.17, 2.17, -5.5, -1.6, 1.2], "optB88-vdW": [1.86, 1.86, -2.2, 1.1, 3.5], "RPBE": [-0.12, 0.0, 13.0, 13.1, 13.1], "log10_prefactor": 17.5}], "CH3CH2OH*": [{"step": "CH3CH2OH* → CH3CH2OH(g)", "rev-vdW-DF2": [0.48, 0.48, 11.3, 12.0, 12.5], "r²SCAN+rVV10": [0.66, 0.66, 9.4, 10.5, 11.2], "optB88-vdW": [0.55, 0.55, 10.6, 11.4, 12.0], "RPBE": [-0.17, 0.0, 13.0, 13.1, 13.1], "log10_prefactor": 16.3}, {"step": "CH3CH2OH* → CH3CH2O* + H*", "values": "as above"}, {"step": "CH3CH2OH* → CH3CHOH* + H*", "rev-vdW-DF2": [0.91, 1.32, 0.2, 2.3, 3.9], "r²SCAN+rVV10": [0.78, 1.37, -0.3, 2.0, 3.5], "optB88-vdW": [0.97, 1.41, -0.7, 1.6, 3.2], "RPBE": [1.14, 1.42, -0.8, 1.5, 3.2], "bonds_at_the_saddle": "C–H 2.05 Å", "log10_prefactor": 14.0}], "P(CH3)3*": [{"step": "P(CH3)3* → P(CH3)3(g)", "values": "as above"}, {"step": "P(CH3)3* → P(CH3)2* + CH3*", "rev-vdW-DF2": [0.85, 1.66, -4.4, -1.4, 0.7], "r²SCAN+rVV10": [0.63, 1.66, -4.4, -1.4, 0.8], "optB88-vdW": [0.95, 1.71, -4.9, -1.8, 0.4], "RPBE": [1.01, 1.84, -6.2, -2.9, -0.5], "bonds_at_the_saddle": "C–P 2.58 Å", "log10_prefactor": 13.3}], "(Cp)*": [{"step": "(Cp)* → cyclo[CCHCHCHCH]* + H*", "values": "as above"}, {"step": "(Cp)* → CHCHCHCHCH*", "rev-vdW-DF2": [1.5, 1.93, -7.5, -4.0, -1.6], "r²SCAN+rVV10": [1.31, 1.86, -6.7, -3.4, -1.1], "optB88-vdW": [1.56, 2.01, -8.3, -4.7, -2.2], "RPBE": [1.61, 2.07, -9.0, -5.3, -2.7], "bonds_at_the_saddle": "C–C 2.40 Å", "log10_prefactor": 12.9}]}, "the_precursor_alone": {"about": "One dose and purge of the precursor on the clean face at 400 °C, in rev-vdW-DF2's simulation.", "gases_given_off_less_taken_up_per_nm2": {"Cu(P(CH3)3)Cp(g)": -4.4, "P(CH3)3(g)": 4.4, "CpH(g)": 1.5, "C2H2(g)": 0.018}, "left_on_each_nm2": {"(Cp)*": 1.7, "cyclo[CCHCHCHCH]*": 0.53, "Cu(cyclo[CCHCHCHCH])*": 0.43, "CHCCHCHC*": 0.19, "C2*": 0.088}, "one_of_its_routes": "Cu(P(CH3)3)Cp(g) → Cu(s) + P(CH3)3(g) + (Cp)*", "steps": [{"step": "Cu(P(CH3)3)Cp(g) → Cu(P(CH3)3)(Cp)*", "values": "as above"}, {"step": "Cu(P(CH3)3)(Cp)* → Cu(P(CH3)3)* + (Cp)*", "values": "as above"}, {"step": "Cu(P(CH3)3)* → Cu* + P(CH3)3*", "values": "as above"}, {"step": "P(CH3)3* → P(CH3)3(g)", "values": "as above"}, {"step": "Cu* → Cu(s)", "values": "as above"}]}, "by_thermodynamics": {"about": "Each reactant's most favourable overall reaction by itself or with the film, whatever its rate, among the calculated solids and this network's gases, by rev-vdW-DF2's free energy at 300 °C.", "Cu(P(CH3)3)Cp": {"reaction": "2 Cu(s) + Cu(P(CH3)3)Cp(g) → Cu3P(s) + 9/2 C(s) + 7/2 CH4(g)", "agreement": "The functionals agree on the sign at 300 °C, where they differ by up to 0.92 eV, or 18% of its mean size."}, "CH3CH2OH": {"reaction": "CH3CH2OH(g) → 1/2 CO2(g) + 3/2 CH4(g)", "agreement": "The functionals agree on the sign at 300 °C, where they differ by up to 0.24 eV, or 15% of its mean size."}}, "decomposition_in_the_gas": {"method": "Single points in Gaussian bases in our DFT code, on PBE0-D3(BJ) structures, for the single steps that a search with the learned potential OrbMol-v2 found likeliest. Saddles have transition-state theory's rates, and bonds that break without one a ceiling, from rejoining at every collision. The rates are for 10 Pa of the vapour in 100 Pa of N2, and are forward ones alone, so less is lost where the products rejoin. Surfaces, chains and routes of several steps aren't counted, and can be far faster. Against 5 measured rates of silanes' and aluminium alkyls' eliminations at high pressure, the rates were off by a mean factor of 18.1 in ωB97M-V, 19.8 in PBE0-D3(BJ) and 86.0 in r²SCAN-D4. As free-energy barriers, in ωB97M-V, 8 differences between them of over 0.2 eV (0.68 on average) were 29% off, and 100% had the right sign. So ωB97M-V missed our pass mark (tenfold, with differences under 50% off and 85% right in sign). No transition metal's rate was checked, nor the slowing at low pressure. These rates aren't in the simulation.", "Cu(P(CH3)3)Cp": {"fastest_at_400_°C": "Cu(P(CH3)3)Cp → CuCp + P(CH3)3", "doubts": ["Some of these results are doubtful; see the notes after them."], "log10 of a ceiling on the calculated channels' forward rate per second at 200, 300 and 400 °C": {"ωB97M-V": [-5.2, -1.2, 1.6], "PBE0-D3(BJ)": [-7.0, -2.7, 0.3], "r²SCAN-D4": [-10.7, -5.7, -2.3], "ωB97M(2)": [-9.4, -4.7, -1.4], "CCSD(T)": [-8.1, -3.6, -0.4]}, "notes_on_the_results": {"doubts": ["ωB97M-V's energy of Cu(P(CH3)3)Cp → CuCp + P(CH3)3 is 26 kJ/mol below CCSD(T)'s 240 (both electronic), so the main value is unsure."]}}, "CH3CH2OH": {"fastest_at_400_°C": "CH3CH2OH → C2H4 + H2O", "log10 of the calculated channels' forward rate per second at 200, 300 and 400 °C": {"ωB97M-V": [-16.4, -11.2, -7.5], "PBE0-D3(BJ)": [-16.1, -10.9, -7.2], "r²SCAN-D4": [-14.7, -9.7, -6.2], "ωB97M(2)": [-16.9, -11.6, -7.8], "CCSD(T)": [-17.1, -11.8, -7.9]}}}}, "simulated_growth": {"about": "Simulated every 25 °C. Growth is the metal's atoms a nm² in the last cycle, and counts from 0.15. It's unlimited, as in chemical vapour deposition, if it's over 30 or if a dose of the precursor by itself still deposits over a quarter as much after 200 to 1,900 s of it, on the shared steps, which lack any traps or routes that this cycle's add. That deposit may then still be changing, by tenfold or more. What one reactant deposits otherwise is named at about that share, and etching is a net loss of the metal. Such rates assume an endless supply of gas. Self-limited growth needn't be saturated, since the cycle may clear the residues that stop a reactant by itself. A window is where growth is self-limited, the metal's share of the deposit is within 9 at.% of the film's, the precursor doesn't go on depositing with its residues, and no foreign solid is named. One is named only if it's favoured at the end of every dose (in unlimited growth, of the precursor's), among the elements and the incomplete set of compounds, nearly all binary, that were calculated. The face also has to hold over one atom a nm² of each of its foreign elements, even if only in whole ligands, so a solid may be favoured within a window too. Of several, the one that gains most for each of its atoms is named, though another may be more stable. All four functionals put every checked deposition from a halide, a carbonyl or RuO4 too far uphill, by about half of its enthalpy's mean size, so a lack of growth, or etching, may be false even where they agree.", "doubt": "As the precursor lands, a ligand already lets go of much of its hold on the metal, so its binding includes that, and its first barriers aren't those of the whole molecule. Whether a search finds such a form is partly chance, and can make similar precursors' binding differ by over 2 eV. The precursor's carbon has no sink in the model's main runs, so any that stays shuts the face, and limits the growth by assumption. A lack of deposition by the precursor alone, or a window's upper end, is therefore no sign that it's stable. In the other limit, if its carbon can also become graphite with no barrier, which may be too easy, the precursor alone first goes on depositing at 400 °C in rev-vdW-DF2. Only bare C atoms and chains become graphite, so any other fragments can jam the face, and delay that by over 100 K. ", "rev-vdW-DF2": {"outcomes": {"50 to 175 °C": "no growth of Cu", "200 to 475 °C": "no growth of Cu, with solid C favoured", "500 to 525 °C": "self-limited growth", "550 to 575 °C": "no growth of Cu, with solid C favoured", "600 to 650 °C": "self-limited growth, with solid C favoured"}, "°C": [100, 150, 200, 250, 300, 350, 400], "Cu in a cycle": [0, 0, 0, 0, 0.007, 0.015, 0.035], "Cu from the precursor alone, with no sink for its carbon": [0, 0, 0, 0, 0.016, 0.029, 0.028], "Cu from the precursor alone, if its residues can form solids, and its carbon graphite, with no barrier": [0, 0, 0, 0, 0.016, 0.028, 0.22], "still_changing_in_the_last_cycle": "375 to 450 °C", "earlier_cycles_that_did_grow_where_the_last_doesn't,_if_ten_or_more": {"400 °C": 16}, "C left in broken ligands by its first dose": [0, 0, 0, 0.043, 0.81, 3.0, 6.0], "at_400_°C_where_the_cycles_give_no_growth": {"left_on_each_nm2": {"C2*": 4.4, "CHCCHCHC*": 0.72, "Cu(cyclo[CCHCHCHCH])*": 0.61, "cyclo[CCHCHCHCH]*": 0.16}, "most_limiting_step": "None was confirmed. Making (Cp)* + H* → CpH* ten times faster both ways raises the growth a few cycles later from 0.032 to 0.073, the most of 7 tried that pile up no residue, but that gain fades. Over the last 20 of 200 more cycles the mean growth is 0.0055 with that haste, and 0.009 without. No other step was followed so long."}}, "r²SCAN+rVV10": {"outcomes": {"50 to 175 °C": "no growth of Cu", "200 to 375 °C": "no growth of Cu, with solid C favoured", "400 to 525 °C": "self-limited growth", "550 to 600 °C": "no growth of Cu, with solid C favoured", "625 to 650 °C": "self-limited growth, with solid C favoured"}, "°C": [100, 150, 200, 250, 300, 350, 400], "Cu in a cycle": [0, 0, 0, 0, 0.008, 0.014, 4.8], "Cu from the precursor alone, with no sink for its carbon": [0, 0, 0, 0, 0.015, 0.024, 0.027], "Cu from the precursor alone, if its residues can form solids, and its carbon graphite, with no barrier": [0, 0, 0, 0, 0.016, 0.02, 0.65], "still_changing_in_the_last_cycle": "325 and 375 °C", "earlier_cycles_that_did_grow_where_the_last_doesn't,_if_ten_or_more": {"375 °C": 12}, "C left in broken ligands by its first dose": [0, 0, 0, 0.035, 0.71, 2.8, 5.6], "at_375_°C_where_the_cycles_give_no_growth": {"left_on_each_nm2": {"C2*": 3.1, "Cu(cyclo[CCHCHCHCH])*": 1.1, "CHCCHCHC*": 0.8, "CHCCH*": 0.18}, "most_limiting_step": "None was confirmed. Making (Cp)* + H* → CpH* ten times faster both ways raises the growth a few cycles later from 0.023 to 0.053, the most of 7 tried that pile up no residue, but that gain fades. Over the last 20 of 200 more cycles the mean growth is 0.012 with that haste, and 0.011 without. No other step was followed so long."}}, "optB88-vdW": {"outcomes": {"50 to 200 °C": "no growth of Cu", "225 to 450 °C": "no growth of Cu, with solid C favoured", "475 to 550 °C": "self-limited growth", "575 to 650 °C": "self-limited growth, with solid C favoured"}, "°C": [100, 150, 200, 250, 300, 350, 400], "Cu in a cycle": [0, 0, 0, 0, 0, 0.012, 0.039], "Cu from the precursor alone, with no sink for its carbon": [0, 0, 0, 0, 0.0084, 0.028, 0.026], "Cu from the precursor alone, if its residues can form solids, and its carbon graphite, with no barrier": [0, 0, 0, 0, 0.0084, 0.024, 0.15], "still_changing_in_the_last_cycle": "375 to 425 °C", "earlier_cycles_that_did_grow_where_the_last_doesn't,_if_ten_or_more": {"400 °C": 20}, "C left in broken ligands by its first dose": [0, 0, 0, 0.014, 0.3, 2.2, 5.8], "at_400_°C_where_the_cycles_give_no_growth": {"left_on_each_nm2": {"C2*": 5.2, "Cu(cyclo[CCHCHCHCH])*": 0.66, "CHCCHCHC*": 0.32, "cyclo[CCHCHCHCH]*": 0.2}, "most_limiting_step": "None was confirmed. Making (Cp)* + H* → CpH* ten times faster both ways raises the growth a few cycles later from 0.035 to 0.084, the most of 8 tried that pile up no residue, but that gain fades. Over the last 20 of 200 more cycles the mean growth is 0.0019 with that haste, and 0.0072 without. No other step was followed so long."}}, "RPBE": {"outcomes": {"50 to 450 °C": "no growth of Cu", "475 to 650 °C": "no growth of Cu, with solid C favoured"}, "°C": [100, 150, 200, 250, 300, 350, 400], "Cu in a cycle": [0, 0, 0, 0, 0, 0, 0], "Cu from the precursor alone, with no sink for its carbon": [0, 0, 0, 0, 0, 0, 0], "Cu from the precursor alone, if its residues can form solids, and its carbon graphite, with no barrier": [0, 0, 0, 0, 0, 0, 0], "still_changing_in_the_last_cycle": "575 to 625 °C", "C left in broken ligands by its first dose": [0, 0, 0, 0, 0, 0, 0], "at_400_°C_where_the_cycles_give_no_growth": {"left_on_each_nm2": {"C2*": 0.063}, "most_limiting_step": "(Cp)* + H* → CpH*, in the dose and purge of CH3CH2OH. Its barrier on the bare face is 1.02 eV. Made ten times faster both ways, it raises the growth a few cycles later from 0.0016 to 0.0039, the most of 7 tried that pile up no residue. Over the last 20 of 200 more cycles the mean growth is 0.0028 with that haste, and 0.0013 without."}}, "rev-vdW-DF2, if every adsorbate crowds every other": {"50 to 200 °C": "no growth of Cu", "225 to 475 °C": "no growth of Cu, with solid C favoured", "500 to 550 °C": "self-limited growth", "575 to 650 °C": "no growth of Cu, with solid C favoured"}}, "one_simulated_cycle": {"about": "Cycle 100 of rev-vdW-DF2's simulation at 500 °C, on each nm². Only the largest amounts are given.", "doses": [{"dose": "Cu(P(CH3)3)Cp", "gases_given_off_less_taken_up": {"Cu(P(CH3)3)Cp(g)": -7.8, "P(CH3)3(g)": 7.8, "CpH(g)": 6.1, "C2H2(g)": 0.73}, "left_after_its_purge": {"C2*": 2.9, "(Cp)*": 0.16, "cyclo[CCHCHCHCH]*": 0.079, "CHCCHCHC*": 0.052}}, {"dose": "CH3CH2OH", "gases_given_off_less_taken_up": {"CH3CH2OH(g)": -4.8, "CH3CHO(g)": 4.8, "C2H2(g)": 2.9, "H2(g)": 1.6, "CpH(g)": 0.32}, "left_after_its_purge": {}}]}, "simulated_window_up_to_400_°C": {"rev-vdW-DF2": "none", "r²SCAN+rVV10": "400 °C", "optB88-vdW": "none", "RPBE": "none", "agreement": "The functionals disagree on whether there is one.", "rev-vdW-DF2, if every adsorbate crowds every other": "none", "what the precursor's own deposition leaves of each window if its carbon can also become graphite with no barrier": {"r²SCAN+rVV10": "400 °C"}, "solids_within_a_cycle": "At 500 °C rev-vdW-DF2 favours solid C after Cu(P(CH3)3)Cp, by 1.58 eV an atom. The model keeps such atoms on top, for another dose to remove, so a real film may be less pure, or that solid."}}